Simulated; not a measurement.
{"formula": "V6W5Cr", "space_group": "Immm", "property": "magnetic moments under pressure", "method": {"name": "r²SCAN, from cells of slightly less and more volume with the shape and atoms relaxed, at 0 K", "program": "dft", "known_error": "In our tests of r²SCAN on three strongly magnetic metals, the net moment's fall with pressure was within 12% of the measured one in two of them, but three times too small in YFe₂, and in 29 crystals whose d ln m/d ln V was 1 or more, another meta-GGA found no magnetic order in half, and typically differed by a factor of two in the rest."}, "notes": ["The values leave out spin–orbit coupling.", "The remaining notes are on the crystal's structure and ground state.", "r²SCAN puts the magnetic metals Cr, Fe and Co too low in energy beside many of their compounds, so one that has been made can seem unstable, most of all where that element is among its competing phases.", "r²SCAN can give a metal moments that are too large, or that the real one lacks, and can choose the wrong order."], "structure": {"cell": {"a": 4.309, "b": 6.098, "c": 12.953}, "sites": [["V", "4g", 0, 0.2523, 0], ["V", "8l", 0, 0.2494, 0.3342], ["W", "2b", 0, 0.5, 0.5], ["W", "4i", 0, 0, 0.1667], ["W", "4j", 0.5, 0, 0.3351], ["Cr", "2c", 0.5, 0.5, 0]], "relaxed_in": "r²SCAN", "starting_structure": "a calculated one from the Alexandria database"}, "values": {"log_moment_slope_with_log_volume": 6.93, "hydrostatic_bulk_modulus_GPa": 225}, "ground_state": {"method": "r²SCAN", "program": "dft", "energy_above_hull_meV_per_atom": 28, "magnetic_order": "antiferromagnetic"}, "notes_on_the_results": {"notes": ["With 2% less and more volume (steps of 0.02 in ln V), and the shape and atoms relaxed, in the same magnetic order, the pressure changes by +4.66 and −4.34 GPa, which is a bulk modulus of 225 GPa. Each 1% of volume changes a by 0.32%, b by 0.31% and c by 0.36%.", "The integral of the spin density's size, which is 0.35 μB per atom, changes by −15.05% when squeezed and by +12.69% when stretched, so d ln m/d ln V is 6.93."]}, "run_times": {"this_property": ["r²SCAN relaxation in a fixed cell, 8 runs (24 atoms, 270 k-points, spin-polarised): from 46 s (2 steps) to 2.3 min (4 steps) on 16 vCPUs (Intel Xeon), summing to 14 min."]}}